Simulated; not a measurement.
{"formula": "Pd5Zn2Al", "space_group": "Pbam", "property": "plasma frequency and Fermi velocity", "method": {"name": "r²SCAN", "program": "The DFT code and BoltzTraP2 26.3.1", "known_error": "In our tests on 28 metals, its plasma frequencies missed the measured ones by 13% in the median and were mostly too high, most of all in the magnets Fe and FeSn, at 1.7 and 2.6 times the measured."}, "notes": ["BoltzTraP2 interpolated the bands from 1035 irreducible k-points. The sums over the Fermi surface are at 300 K, without spin–orbit coupling. The plasma frequency is Drude's, unscreened. All electrons are taken to have one mean free path λ, which isn't calculated. Correlations that make electrons heavier are left out."], "values": {"plasma_frequency_eV": 4.41, "rms_fermi_velocity_1e5_m_per_s": 6.39, "resistivity_times_mean_free_path_1e-16_ohm_m2": 17.2, "lowest_plasma_frequency_eV": 4.18, "highest_plasma_frequency_eV": 4.55, "resistivity_times_mean_free_path_along_best_axis_1e-16_ohm_m2": 16.5, "resistivity_times_mean_free_path_along_worst_axis_1e-16_ohm_m2": 17.9}, "structure": {"cell": {"a": 5.364, "b": 10.362, "c": 4.1}, "sites": [["Pd", "2a", 0, 0, 0], ["Pd", "4g", 0.107, 0.2663, 0], ["Pd", "4h", 0.1771, 0.6084, 0.5], ["Zn", "4h", 0.1605, 0.8628, 0.5], ["Al", "2c", 0, 0.5, 0]], "relaxed_in": "r²SCAN", "starting_structure": "a calculated one from the Alexandria database"}, "ground_state": {"method": "r²SCAN", "program": "dft", "energy_above_hull_meV_per_atom": 0, "magnetic_order": "none"}, "notes_on_the_results": {"notes": ["The plasma frequency is 4.55 eV along c, 4.48 along b and 4.18 along a, with a root mean square of 4.41. On their own k-mesh, these sums have 0.26 states per eV and atom at the Fermi level.", "The resistivity times λ is 16.5 × 10⁻¹⁶ Ω m² along b, 17.2 along c and 17.9 along a, with a harmonic mean of 17.2."]}, "run_times": {"this_property": ["r²SCAN single point with band energies, 8 runs (16 atoms, 210 k-points): from 15 s (bands at 72 k-points) to 37 s (bands at 320 k-points) on 16 vCPUs (AMD EPYC), summing to 3.7 min.", "BoltzTraP2, band interpolation and Boltzmann transport, 4 runs (16 atoms): from 7 s (7 bands, 72 irreducible k-points) to 11 s (9 bands, 1,035 irreducible k-points) on 4 vCPUs (Intel Xeon), summing to 37 s.", "Together these used 62 vCPU-minutes."]}}